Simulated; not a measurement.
{"formula": "Ba2Zn3Al4Ge", "space_group": "P-4m2", "property": "Bader charges", "method": {"name": "r²SCAN, with Bader's analysis of the density", "program": "our DFT code", "known_error": "In our tests on over 100 crystals, our DFT code's and VASP's mean charges of an element differed by 0.01 e in the median, and by about 0.3 e at most, in perchlorates, where our DFT code's match a calculation with all the electrons."}, "notes": ["Sites are numbered by element in the order of the structure's list, and are given only where an element's atoms differ by 0.05 e or more.", "A Bader charge is not an oxidation state: in a salt it's usually smaller, and in an alloy it also counts how the atoms share the space.", "Our own script averages the atoms' charges, and gives any maximum of the density on a bond between two like atoms of a non-metal or metalloid to those atoms.", "Electrons between the atoms, as in an electride, count as an atom's unless the density has a maximum there."], "structure": {"cell": {"a": 4.488, "c": 11.119}, "sites": [["Ba", "2g", 0, 0.5, 0.2448], ["Zn", "1a", 0, 0, 0], ["Zn", "2g", 0, 0.5, 0.6314], ["Al", "1c", 0.5, 0.5, 0.5], ["Al", "1d", 0, 0, 0.5], ["Al", "2g", 0, 0.5, 0.8729], ["Ge", "1b", 0.5, 0.5, 0]], "relaxed_in": "r²SCAN", "starting_structure": "a calculated one from the Alexandria database"}, "values": {"mean_charges_e": {"Ba": 1.17, "Zn": -0.96, "Al": 0.52, "Ge": -1.56}, "charges_of_unlike_sites_e": {"Zn1": -0.71, "Zn2": -1.08, "Al1": 0.39, "Al2": 0.38, "Al3": 0.66}, "mean_basin_volumes_Å3": {"Ba": 26.1, "Zn": 23.9, "Al": 17.7, "Ge": 29.2}}, "ground_state": {"method": "r²SCAN", "program": "our DFT code", "energy_above_hull_meV_per_atom": 49, "magnetic_order": "none"}, "run_times": {"this_property": ["Our DFT code, r²SCAN single point with Bader charges (10 atoms, 384 k-points): 38 s on 4 vCPUs (AMD EPYC)."]}}